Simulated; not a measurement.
{"formula": "Cr2CoIr5", "space_group": "Amm2", "property": "magnetocrystalline anisotropy and orbital moments", "method": {"name": "r²SCAN with spin–orbit coupling, in the projected form, by second variation, summed by tetrahedra", "program": "dft", "known_error": "On 20 ferromagnetic metals in our tests, given their measured structures and orders, it had the measured easy direction for 16 and the anisotropy constant within a factor of two for 10, but another order can reverse its sign. r²SCAN has no unique form for spins that can tilt. On 60 random magnets with small cells, in the DFT code but with smearing, older PAW data and coarser k-meshes, the spin–orbit part in its multicollinear form, which we trust less, differed from the projected form's by a median of 21%, and had the other sign for 6. In the projected form, second variation came within 10% of self-consistent runs for 56 of the 58 of those that had both."}, "notes": ["With so heavy an element, second variation can be a third off a self-consistent result.", "The anisotropy is for 0 K, and includes the dipolar energy. We haven't tested the orbital moments against measurements.", "The remaining notes are on the crystal's structure and ground state.", "r²SCAN puts the magnetic metals Cr, Fe and Co too low in energy beside many of their compounds, so one that has been made can seem unstable, most of all where that element is among its competing phases.", "r²SCAN can give a metal moments that are too large, or that the real one lacks, and can choose the wrong order."], "structure": {"cell": {"a": 4.281, "b": 5.412, "c": 9.265}, "sites": [["Cr", "2a", 0, 0, 0], ["Cr", "2b", 0.5, 0, 0.3311], ["Co", "2a", 0, 0, 0.4985], ["Ir", "2b", 0.5, 0, 0.8321], ["Ir", "4d", 0, 0.2487, 0.2513], ["Ir", "4e", 0.5, 0.2467, 0.5783]], "relaxed_in": "r²SCAN", "starting_structure": "a calculated one from the Open Quantum Materials Database"}, "values": {"anisotropy_constant_MJ_per_m3": 4.65, "anisotropy_energy_meV_per_magnetic_atom": 1.0, "easy_axis": "c", "hard_axis": "b", "direction_is_clear_of_the_k_point_error": true, "spin_magnetisation_T": 0.09, "orbital_moments_μB": {"spins along c": {"Cr1": 0.07, "Cr2": 0.073, "Co": 0.079, "Ir1": 0.076, "Ir2": 0.089, "Ir3": 0.088}, "spins along a": {"Cr1": 0.049, "Cr2": 0.054, "Co": 0.085, "Ir1": 0.074, "Ir2": 0.09, "Ir3": 0.083}}}, "ground_state": {"method": "r²SCAN", "program": "dft", "energy_above_hull_meV_per_atom": 56, "magnetic_order": "ferrimagnetic"}, "notes_on_the_results": {"notes": ["In the calculated order, spins are opposed in all of the Co–Cr2 pairs at 2.64 Å and in all of the Co–Cr1 pairs at 2.71 Å. An element's sites are numbered as they come in the structure. The real crystal's pattern can be another.", "Spin–orbit coupling is added to the collinear state by second variation. In r²SCAN the spin moments within atomic spheres are Cr1 2.26, Cr2 2.32, Co −1.94, Ir1 −0.36, Ir2 −0.42, Ir3 −0.41 μB. The magnetic atoms are taken to be those of Cr1, Cr2 and Co.", "The easiest direction is c. Spins along a cost 1.04 meV per magnetic atom more, and along b, the hardest, 1.13. The barrier between the first two is K = 4.65 MJ/m³, to within about 0.24 from the k-points and how they are summed.", "In meV per magnetic atom, the energy along a less that along c is made of +0.93 from spin–orbit coupling in second variation with smearing, +0.10 from removing the smearing and +0.00 from the dipolar fields between the atoms (without a sample's shape). Half the change in each element's spin–orbit energy is Cr −0.03, Co −0.10, Ir +0.98. That splits what two elements cause together equally between them, and would add up to the first part if second order were exact.", "Orbital moments are means over a site's atoms, projected on orthogonalised (Löwdin) atomic orbitals, in second variation, and positive where parallel to the atom's spin.", "The anisotropy field 2|K|/M would be 131.9 T and the hardness 27.28, but no field, magnetic hardness or energy product is given as a value where μ₀M is under 0.2 T.", "The dipolar part is summed over the spin density of the run without spin–orbit coupling. It leaves out each atom's field on itself, taking an atom to be all the points that lie nearest to it.", "In its projected form, r²SCAN sees the spin density only along the direction that is being tested, so a tilt of the spins away from that direction has no exchange field.", "The finest k-mesh has 11,907 points. The directions' energies are summed on it by tetrahedra, which have no smearing but converge more slowly with the k-mesh. The density, the spin and orbital moments and the elements' shares have a Gaussian smearing of 0.1 eV. The PAW data and the cutoff, of 627 eV, are the defaults of the DFT code."]}, "run_times": {"this_property": ["r²SCAN single point (8 atoms, 441 k-points, spin-polarised): 54 s on 4 vCPUs (Intel Xeon).", "NumPy and SciPy, dipolar sum over the spin density: 4 s on 4 vCPUs (Intel Xeon).", "r²SCAN single point with force-theorem magnetic anisotropy, continued from the converged state, 2 runs (8 atoms, 441 k-points, spin-polarised): 8.1 min (3,528-point k-mesh for the non-self-consistent bands) and 22 min (11,907-point k-mesh for the non-self-consistent bands) on 4 vCPUs (Intel Xeon).", "Together these used 2.1 vCPU-hours."]}}